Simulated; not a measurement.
{"formula": "TlCu2Te2", "space_group": "I4/mmm", "property": "Bader charges", "method": {"name": "r²SCAN, with Bader's analysis of the density", "program": "our DFT code", "known_error": "In our tests on over 100 crystals, our DFT code's and VASP's mean charges of an element differed by 0.01 e in the median, and by about 0.3 e at most, in perchlorates, where our DFT code's match a calculation with all the electrons."}, "notes": ["A Bader charge is not an oxidation state: in a salt it's usually smaller, and in an alloy it also counts how the atoms share the space.", "Our own script averages the atoms' charges, and gives any maximum of the density on a bond between two like atoms of a non-metal or metalloid to those atoms.", "Electrons between the atoms, as in an electride, count as an atom's unless the density has a maximum there.", "The values leave out spin–orbit coupling."], "values": {"mean_charges_e": {"Tl": 0.5, "Cu": 0.23, "Te": -0.48}, "mean_basin_volumes_Å3": {"Tl": 30.5, "Cu": 14.3, "Te": 33.0}}, "structure": {"cell": {"a": 4.013, "c": 15.53}, "sites": [["Tl", "2a", 0, 0, 0], ["Cu", "4d", 0, 0.5, 0.25], ["Te", "4e", 0, 0, 0.3578]], "relaxed_in": "r²SCAN", "starting_structure": "a calculated one from the Materials Project"}, "ground_state": {"method": "r²SCAN", "program": "our DFT code", "energy_above_hull_meV_per_atom": 0, "magnetic_order": "none"}, "run_times": {"this_property": ["Our DFT code, r²SCAN single point with Bader charges (5 atoms, 800 k-points): 13 s on 4 vCPUs (AMD EPYC)."]}}